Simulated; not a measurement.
{"formula": "Tl4HgF4", "space_group": "I4/m", "property": "refractive index and optical absorption", "method": {"name": "r²SCAN+rVV10 by independent particles, moved to HSE06's gap, without excitons, local fields, phonons or spin–orbit coupling", "program": "dft", "known_error": "In our tests on 54 crystals with direct gaps over 1.2 eV, it missed the refractive index measured below the gap by 3% on average, while Abbe numbers were about a quarter too high, and absorption near the edge was often only half the measured."}, "notes": ["If p, d or f levels of Tl and Hg form a band edge, spin–orbit coupling mixes them, which can brighten a weak or forbidden transition, though not one that parity forbids.", "The onsets share the error of HSE06's gap. In our tests on 150 semiconductors to which it gave 1 to 4 eV, HSE06 missed the measured gap by 0.3 eV on average, and was up to about 1 eV too narrow in ionic ones.", "In our tests on five halides of Tl or Pb, HSE06's gap with the coupling was 0.4 to 1.0 eV narrower than the measured one.", "Coordinates of k are in the reciprocal axes of the conventional cell.", "The remaining notes are on the crystal's structure and ground state.", "Without spin–orbit coupling, the gap in r²SCAN+rVV10 of a halide of Tl or Pb is typically about 10% too narrow.", "With spin–orbit coupling a gap in r²SCAN+rVV10 is usually too narrow, so it needn't be nearer the real one than the gap without."], "caution": "Some of these results are doubtful; see the notes after them.", "structure": {"cell": {"a": 8.8, "c": 5.115}, "sites": [["Tl", "8h", 0.2124, 0.4043, 0], ["Hg", "2a", 0, 0, 0], ["F", "8h", 0.0641, 0.6459, 0]], "relaxed_in": "r²SCAN+rVV10", "starting_structure": "a calculated one from the Alexandria database"}, "values": {"refractive_index_at_long_wavelengths": 2.27, "electronic_permittivity": 5.16, "refractive_index_at_589_nm": 2.43, "refractive_index_at_589_nm_by_polarisation": {"across c": 2.41, "along c": 2.48}, "birefringence_at_long_wavelengths": 0.046, "birefringence_at_589_nm": 0.072, "abbe_number": null, "onset_of_direct_absorption_at_1_per_μm_eV": 3.27, "onset_above_band_gap_eV": 0.81, "onset_of_direct_absorption_at_10_per_μm_eV": 3.51, "direct_absorption_at_589_nm_per_μm": 0, "efficiency_of_an_ideal_solar_cell_0.5_μm_thick_by_direct_absorption_percent": 1.8}, "ground_state": {"method": "r²SCAN+rVV10", "program": "dft", "energy_above_hull_meV_per_atom": 51, "magnetic_order": "none"}, "notes_on_the_results": {"notes": ["Every transition is moved up by 0.47 eV, which makes the least direct gap 3.18 eV, as in HSE06. The band gap in HSE06 is 2.46 eV, and without phonons nothing is absorbed between the two.", "The transition across r²SCAN+rVV10's least direct gap, at the zone-boundary point k = (0.5, 0, 0.5), is forbidden or nearly so: its Kane energy 2|p|²/m is under 0.01 eV. The first transition at that point whose mean Kane energy is 1 eV or more lies 0.23 eV higher.", "The polarisations' onsets lie close together: their spread, from where one reaches 1 per μm to where all do, is 0.06 eV.", "Up to 10 eV, the mean ε₂, smoothed by 0.1 eV, has a peak of 8.8 at 5.0 eV.", "The mean index rises by 0.1486 from 656 to 486 nm, for an Abbe number of 9.7, which doesn't count, since with phonons the crystal would absorb some of that light across its indirect gap.", "Sunlight (AM1.5G) offers 6.7 mA/cm² above the band gap of 2.46 eV, of which a film 500 nm thick on a mirror, with no reflection at its front, absorbs 0.9 by direct transitions. With only the radiative loss of a perfect absorber with that gap, a film's efficiency would be 1.8%. With so indirect a gap a real film also absorbs with a phonon's help, as silicon does, and could be far more efficient.", "Spin–orbit coupling, which is left out, narrows the least direct gap by 0.11 eV, and may move the onsets by as much.", "The remaining notes are on the crystal's structure and ground state.", "The crystal's relaxation moved far from the starting structure.", "The crystal's strongest bonds, judged by their lengths, formed chains before its relaxation, and now form a three-dimensional network."]}, "run_times": {"this_property": ["HSE06 single point with band energies (9 atoms, 45 k-points, bands at 3 k-points): 17 s on 16 vCPUs (Intel Xeon).", "r²SCAN+rVV10 single point with independent-particle optics (9 atoms, 96 k-points, 48-point k-mesh for the optics, 88 bands, k·p interpolation between the k-points): 43 s on 4 vCPUs (Intel Xeon).", "r²SCAN+rVV10 single point with independent-particle optics (9 atoms, 96 k-points, 1 k-point for the optics, 18 empty bands): 21 s on 4 vCPUs (Intel Xeon).", "Together these used 8.8 vCPU-minutes."]}}